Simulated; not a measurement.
{"formula": "CaAg2CuF6", "space_group": "P2_1/c", "property": "magnetic ordering temperature, exchange couplings and magnons", "method": {"name": "r²SCAN+U (U = 3 eV on Cu) fit to collinear orders' energies, with a classical Monte Carlo", "program": "The DFT code and UppASD 6.0.2", "known_error": "Our tests had too few crystals with such spins to give its error."}, "notes": ["These values belong to the calculated collinear order, which may well not be the real one, and another order would have others.", "The couplings are from the energies of collinear orders, with the relaxed crystal held. 17 runs were made, in cells of up to 40 atoms. The k-meshes have 16 to 36 points.", "The Curie–Weiss temperature is much rougher than an ordering temperature, and can have the wrong sign where couplings compete.", "With the same couplings, quantum spins S would have mean-field and Curie–Weiss temperatures (S + 1)/S times as large as these classical ones.", "With a U the couplings and magnons may still be too strong. Classical spins order too low, which can hide that in the temperature.", "The remaining notes are on the crystal's structure and ground state.", "In our tests on five chlorides and bromides, the gap in r²SCAN with a U was up to 1.5 eV too narrow. We have tested no fluoride, whose gap may be several eV too narrow.", "r²SCAN+U can choose the wrong magnetic order, or give one to a crystal that really has none.", "Where Cu is beyond divalent, the gap and the moments can be false: r²SCAN with a U gave both to LaCuO₃, whose films are paramagnetic metals (Wang et al., arXiv:2504.07369, 2025)."], "caution": "Some of these results are doubtful; see the notes after them.", "structure": {"cell": {"a": 5.64, "b": 5.706, "c": 10.057, "beta": 121.78}, "sites": [["Ag", "4e", 0.2709, 0.0462, 0.754], ["Ca", "2a", 0, 0, 0], ["Cu", "2d", 0.5, 0, 0.5], ["F", "4e", 0.1415, 0.043, 0.2509], ["F", "4e", 0.2858, 0.6911, 0.0581], ["F", "4e", 0.3727, 0.2239, 0.0564]], "relaxed_in": "r²SCAN+U (U = 3 eV on Cu)", "starting_structure": "a calculated one from the Alexandria database"}, "values": {"curie_temperature_K": null}, "ground_state": {"method": "r²SCAN+U", "program": "dft", "energy_above_hull_meV_per_atom": 48, "magnetic_order": "ferromagnetic", "kind_of_order_is_decided_in_this_method": false}, "notes_on_the_results": {"notes": ["Without a U, this fit gave KCuF₃ five times its measured temperature, so with spins on Cu none of the figures below is given as a value.", "They are fitted to E = −Σ J e·e over pairs of unit vectors, so a positive J favours parallel spins. There are 6 couplings, out to 8.6 Å, which take in those of longer bonds. The fit has no separate term for one bond within that reach, at 8.02 Å, so its coupling is either missing or taken in by others. The fit misses the energies by 0.00 meV per spin, where those energies span 0.14 meV per spin. The spins are Cu 1.0 μB, by the orders' net moments. One of the orders lies 0.11 meV per spin below the calculated order.", "The chief couplings in meV, each with the first atom's number of such neighbours: Cu–Cu 0.00 (2 at 5.64 Å), 0.00 (2 at 5.71 Å), 0.00 (4 at 5.78 Å), 0.00 (4 at 5.95 Å), −0.06 (2 at 8.02 Å), 0.00 (2 at 8.56 Å).", "All of one atom's couplings add up to: Cu −0.09 meV.", "Cooled in UppASD, the model ends in another collinear order, 0.11 meV per spin below this order. In that state the Cu–Cu pairs at 5.64 Å that are parallel in this order have a mean cosine of −1.00, and the Cu–Cu pairs at 8.02 Å that are parallel in this order have a mean cosine of −1.00.", "In a classical Monte Carlo (UppASD) the cooled state orders at 0.29 K, against 0.54 K in mean field. That state isn't the collinear order that was calculated. The Curie–Weiss temperature is −0.34 K for these classical spins.", "The remaining notes are on the crystal's structure and ground state.", "The magnetic order is undecided, since the lowest states are too close to rank with confidence."]}, "run_times": {"this_property": ["r²SCAN+U single point, 16 runs (spin-polarised): from 13 s (20 atoms, 36 k-points) to 38 s (40 atoms, 16 k-points) on 16 vCPUs (AMD EPYC), summing to 7.4 min.", "r²SCAN+U single point (20 atoms, 36 k-points, spin-polarised): 28 s on 4 vCPUs (AMD EPYC).", "UppASD, classical Heisenberg Monte Carlo temperature scan with the model's ground state (2 spins and 16 couplings per cell, supercells of some thousands of spins): 29 s on 16 vCPUs (AMD EPYC).", "Together these used 2.1 vCPU-hours."]}}